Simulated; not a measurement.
{"property": "adsorption energy", "adsorbate": "tBuNH2", "adsorbate_name": "tert-butylamine", "adsorbate_formula": "C4H11N", "surface": "bare Rh(111)", "series": ["Adsorption of ammonia and the primary amines, RNH2, on bare Rh(111), changing the group R", "Adsorption of tBuNH2 on the close-packed faces of bare metals, changing the metal"], "definition": "The energy of the slab with one adsorbate, less those of the relaxed clean slab and the free adsorbate, so that a negative one means binding. It has no zero-point, thermal or spin–orbit term.", "method": "Plane-wave PAW DFT, with a dipole correction and Gaussian smearing of 0.2 eV, extrapolated to none. r²SCAN+rVV10 relaxed the slabs at a cutoff of 570 eV with a shifted 2×2 mesh, and their energies are single points with a Γ-centred 3×3 mesh. rev-vdW-DF2 and vdW-DF2 each relaxed the lowest structure and its references again, with no search of its own (so a looser form may be lower in it) and with the slab scaled to its own lattice, at 510 eV (570 for vdW-DF2). The free adsorbate is in a box, at Γ with 0.01 eV of smearing, relaxed from a conformer that the learned potential OrbMol chose. The DFT code's cutoffs are the middle of a smooth edge, and its single points have its search for lower electronic states. The slab's runs have no spin, though r²SCAN+rVV10 would lower the clean one's free energy at this smearing by 0.10 eV by making it magnetic, which is probably an artefact.", "slab": "The slab was cut from the bulk crystal, with 4 atomic layers. The lowest 2 are held at the bulk's places. Its cell has 64 Rh, and one adsorbate on one side, which is 1.01 per nm².", "search": "The learned potential PET-MAD with D3 and another learned potential proposed poses from 240 starts and 48 further moves. DFT took a few steps in 8 trials, and went on to relax 3. The search was for the whole molecule, and didn't look for its reactions, whose products may lie much lower. Starts were put in contact, so a barrier may lie between the gas and a structure here.", "known_errors": "Against 16 measured energies of NH₃ and small organic molecules on Cu, Ag, Au and Pt, r²SCAN+rVV10 failed our check. It missed them by 0.22 eV on average (31% of their mean), always binding too strongly, and changes between like cases by 0.22 eV (42%). The other methods' errors in the energies were 11% in rev-vdW-DF2, 34% in vdW-DF2 and 55% in RPBE (4 cases). Against the RPA on its own structures, on Cu, Ru, Mo and TiN, r²SCAN+rVV10 bound molecules more strongly by 0.42 eV on average (44%, in 38 cases), and atoms and radicals by 0.45 eV (12%, in 17). rev-vdW-DF2 did so by 21% and 13%. In 70 random cases, two searches that were at least as thorough as this one differed by over 0.05 eV in five (by up to 1.2 eV, or about 50%), and in a sixth only one of them found a minimum with the molecule whole. So a lower structure is missed in a few per cent or more. In 25 cases, 1.3 to 2 times the area moved the energy by 0.02 eV on average (1%), and 0.19 at most. On ten metallic faces two more held layers moved CO's and O's energies by 0.06 eV on average (2%), and by 0.13 at most.", "adsorption_energy_eV": {"r²SCAN+rVV10": -1.66, "rev-vdW-DF2": -1.44, "vdW-DF2": -1.09}, "agreement": "The 3 functionals agree on the sign. They span 0.57 eV, or 34% of r²SCAN+rVV10's value.", "log10_of_the_desorption_rate_per_s": {"about": "Only an estimate, which takes the binding energy for the barrier. Its prefactor of 1e16 per second is assumed, and could be off by two or three powers of ten. Each 0.1 eV of error in the energy is about another, and r²SCAN+rVV10 mostly binds too strongly, so the true rate is probably higher, and may lie outside the range. A reaction may come first.", "150 °C": {"r²SCAN+rVV10": -4, "range_over_the_functionals": [-4, 3]}, "300 °C": {"r²SCAN+rVV10": 1, "range_over_the_functionals": [1, 6]}}, "in_r²SCAN+rVV10": {"geometry": {"about": "A bond here is a distance within 0.4 Å of the sum of two covalent radii, or 0.3 Å with H.", "binding": "Its N is bonded to 1 Rh of the surface.", "bonds_to_the_surface": {"adsorbate N (which had bonds to 1 C and 2 H) to surface Rh": {"ang": [2.14], "bond_index_ICOBI": [0.37]}}, "height_of_its_lowest_N_over_the_outermost_Rh_ang": 2.26, "its_most_changed_bonds_free_and_adsorbed_ang": {"C–N": [[1.473, 1.501]], "C–H": [[1.09, 1.102], [1.09, 1.101], [1.093, 1.091], [1.091, 1.092]]}, "angles_free_and_adsorbed_deg": {"at its bonded N": [[106.1, 109.6, 109.6], [105.7, 108.3, 108.4]]}, "largest_move_in_the_slab_but_for_H_ang": {"Rh": 0.14}, "shortest_distance_to_its_periodic_images_ang": 6.4}, "parts_of_the_energy_eV": {"straining_the_slab": 0.09, "straining_the_adsorbate": 0.07, "between_its_periodic_images_without_the_slab": 0.0, "joining_the_two_in_those_shapes": -1.82}, "rVV10's_term_within_the_whole_eV": -0.5, "bader_charges_e": {"net_on_the_adsorbate's_atoms": 0.17, "at_its_closest_bonds_before_and_after": {"adsorbate N (which had bonds to 1 C and 2 H)": [-1.03, -1.01], "surface Rh": [-0.06, 0.12]}}, "dipole_of_the_free_adsorbate_debye": 1.21, "work_function_clean_and_covered_eV": [5.23, 3.87], "d_band_centre_of_the_clean_site_from_the_fermi_level_eV": {"Rh": -1.91}, "structure": {"about": "In Å, from the slab's nearest atom, with z along the outward normal.", "cell_ang": [[10.714, 0.0, 0.0], [-5.357, 9.279, 0.0], [0.0, 0.0, 27.0]], "adsorbate": ["C 2.02 0.29 3.10", "C 0.68 -0.41 3.20", "C 0.82 -1.91 3.05", "C 0.01 -0.07 4.54", "N -0.23 0.12 2.13", "H 2.54 0.01 2.17", "H 1.92 1.38 3.11", "H 2.67 0.00 3.93", "H 1.39 -2.32 3.89", "H -0.15 -2.41 3.01", "H 1.38 -2.16 2.14", "H -0.12 1.00 4.66", "H 0.63 -0.43 5.37", "H -0.97 -0.56 4.62", "H -1.15 -0.30 2.25", "H -0.35 1.12 2.27"], "nearest_atoms_of_the_slab": ["Rh 0.00 0.00 0.00", "Rh 1.34 -2.33 -0.14", "Rh 2.69 0.01 -0.14", "Rh -2.71 0.00 -0.15", "Rh -1.36 2.34 -0.15", "Rh -1.36 -2.32 -0.15", "Rh 1.33 2.34 -0.15", "Rh 4.02 -2.32 -0.14", "Rh 4.01 2.33 -0.14", "Rh 2.67 -4.64 -0.14", "Rh 5.35 0.01 -0.14", "Rh -0.01 -4.64 -0.14"]}}, "as_the_other_functionals_relaxed_it": {"rev-vdW-DF2": {"lattice_longer_by_percent": 0.6, "bond_from_its_N_to_Rh_ang": 2.16}, "vdW-DF2": {"lattice_longer_by_percent": 4.3, "bond_from_its_N_to_Rh_ang": 2.26}}, "orbital_levels_from_the_vacuum_eV": {"about": "An empty level within 1.2 eV of the vacuum is left out.", "r²SCAN+rVV10": {"free_adsorbate": {"highest_filled": -5.71}}}, "runs_below": "They are those on the slab with its adsorbate, and any that ran out of memory. The references' had like inputs, and are left out with their warnings. The first steps were stopped after six on purpose, which the DFT code can call a failure.", "run_times": ["relaxations with a learned potential, and not DFT (80 atoms): 7 s on one shared H100.", "search for poses with the learned potential PET-MAD-S 1.6.0 and D3 (80 atoms): 1,037 s on 16 vCPUs (AMD EPYC).", "r²SCAN+rVV10 first steps from several poses in the DFT code, 2 runs (80 atoms): 1,297 to 1,327 s each on 8 vCPUs (AMD EPYC).", "r²SCAN+rVV10 relaxation, 3 runs (80 atoms): 129 to 737 s each on 8 vCPUs (AMD EPYC).", "r²SCAN+rVV10 single point (80 atoms): 810 s on 8 vCPUs (AMD EPYC).", "rev-vdW-DF2 relaxation (80 atoms): 476 s on 8 vCPUs (AMD EPYC).", "rev-vdW-DF2 single point (80 atoms): 137 s on 8 vCPUs (AMD EPYC).", "vdW-DF2 relaxation (80 atoms): 411 s on 8 vCPUs (AMD EPYC).", "vdW-DF2 single point (80 atoms): 148 s on 8 vCPUs (AMD EPYC)."]}